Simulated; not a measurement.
{"formula": "YbCo4O8", "space_group": "C2/m", "property": "effective masses", "method": {"name": "r²SCAN+U without spin–orbit coupling or phonons, as the bare bands' conductivity masses, averaged over each edge's carriers at 300 K", "program": "The DFT code and BoltzTraP2 26.3.1", "known_error": "We have no test on magnets or on bands as narrow as its electrons', whose masses depend strongly on the functional and the U, and whose real carriers often hop as small polarons."}, "notes": ["A carrier's mass is the harmonic mean over directions.", "The distance to the next band is the least at one k-point, among the states within 0.1 eV of the edge.", "The masses are averaged over magnetic domains.", "A density-of-states mass is that of one band with both spins which would hold as many carriers.", "Spin–orbit coupling on its heavy atoms can change the masses markedly.", "The moments are held in their order, which a real crystal may have lost at 300 K. Another order, even of nearly the same energy, can halve or double a heavy mass.", "Values are capped at 50 mₑ. A heavier mass is only rough, and the interpolation's noise can make it far too light.", "These masses can depend strongly on the U, and with the same U two codes differed by a quarter in one of our tests. Real carriers in such a crystal may hop as small polarons, which are left out.", "The remaining notes are on the crystal's structure and ground state.", "r²SCAN binds trivalent Yb too weakly, by about 0.6 eV for each Yb atom beyond its usual error, and divalent YbCl₂ by 0.4, in our tests against measurement. It also puts Yb's filled 4f levels too high, which narrows the gap of a compound of divalent Yb or closes it.", "Beside the open 4f shell of trivalent Ce, Eu or Yb, the gap in r²SCAN+U usually opens at the 4f levels, and was 4 to 8 times too narrow in our tests on five oxides.", "r²SCAN+U can choose the wrong magnetic order, or give one to a crystal that really has none.", "With a U, an order of the d orbitals can distort a crystal far more than it really does."], "caution": "The crystal's structure or ground state is in some doubt; see the notes after the results.", "structure": {"cell": {"a": 9.699, "b": 5.626, "c": 6.181, "beta": 122.75}, "sites": [["Yb", "2a", 0, 0, 0], ["Co", "2c", 0, 0, 0.5], ["Co", "2d", 0, 0.5, 0.5], ["Co", "4f", 0.25, 0.25, 0.5], ["O", "4i", 0.2258, 0, 0.6809], ["O", "4i", 0.2653, 0, 0.3071], ["O", "8j", 0.0163, 0.2457, 0.3059]], "relaxed_in": "r²SCAN+U (U = 2.3 eV on Co)", "starting_structure": "a guess, made by putting other elements into another crystal's structure, and relaxing or resizing it with learned potentials"}, "values": {"electron_mass_mₑ": 37, "electron_masses_by_direction_mₑ": {"at 21° from [101]": 24, "at 8° from [10−1]": "over 50", "along b": "over 50"}, "electron_density_of_states_mass_mₑ": 14, "effective_density_of_conduction_states_at_300_K_per_cm3": 1.4e+21, "distance_to_the_next_conduction_band_of_its_spin_eV": 0.02, "distance_to_the_conduction_bottom_of_the_other_spin_eV": 1.08, "hole_mass_mₑ": 2.9, "hole_masses_by_direction_mₑ": {"at 14° from a": 1.6, "along b": 3.2, "at 14° from the normal to the ab plane": 12}, "hole_density_of_states_mass_mₑ": 2.7, "effective_density_of_valence_states_at_300_K_per_cm3": 1.1e+20, "distance_to_the_next_valence_band_of_its_spin_eV": 0.07, "distance_to_the_valence_top_of_the_other_spin_eV": 0.02}, "ground_state": {"method": "r²SCAN+U", "program": "dft", "energy_above_hull_meV_per_atom": 79, "magnetic_order": "ferrimagnetic", "kind_of_order_is_decided_in_this_method": false}, "notes_on_the_results": {"notes": ["Electrons: 23.7 mₑ at 21° from [101], 51 at 8° from [10−1] and 55 along b, with a harmonic mean of 37.5. Their density-of-states mass, that of one band with both spins which would hold as many carriers as all their valleys do, is 14.5 mₑ. At the edge's own wavevector, the next band of its spin lies 0.11 eV higher. Among the states within 0.1 eV of the edge, that vertical distance falls to about 0.02 eV. The other spin's edge lies about 1.08 eV higher.", "The magnetic cell is twice as large as the crystal's primitive cell. That folds the bands, so the next band can be the same one, brought from another wavevector.", "The remaining notes are on the crystal's structure and ground state.", "The crystal's relaxation began in space group R-3m with 13 atoms in the primitive cell, and didn't keep that symmetry.", "The magnetic order is undecided, since the runs disagree on how the lowest states rank.", "The ground state's band edges weren't searched for again with spin–orbit coupling, so its gap with that may be too wide."]}, "run_times": {"this_property": ["r²SCAN+U single point with band energies, 8 runs (26 atoms, 144 k-points, spin-polarised): from 8.5 min (bands at 160 k-points) to 23 min (bands at 299 k-points) on 16 vCPUs (Intel Xeon), summing to 96 min.", "BoltzTraP2, band interpolation and Boltzmann transport (26 atoms, 13 bands, 429 irreducible k-points): 11 s on 4 vCPUs (AMD EPYC).", "Together these used 26 vCPU-hours."]}}